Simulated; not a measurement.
{"fragment": "TiO", "formula": "TiO", "face": "TiN(100)", "about": "Part of a network of reactions for the thermal atomic layer deposition of TiN on itself. The slab was cut from the crystal at rev-vdW-DF2's lattice (a = 4.230 Å), and is 6.4 Å thick, with its lowest 50% of atoms held and N and Ti outermost. In rev-vdW-DF2 it had the lowest surface energy of 6 endings with the film's own formula, of 6 low-index faces that aren't polar, each in its smallest cell. In rev-vdW-DF2's tests of this slab with Cl, CO and an adatom, a finer k-mesh than the energies' moved an energy of adsorption by up to 0.03 eV (1.4%), a wider cell (where the site was the same) by 0.010 eV (0.5%), and more held layers by 0.12 eV (6.2%), where the percentages are of those energies' mean size. Its low work function can bring the program's warning of density in the vacuum, but 7.5 Å more vacuum moved the energies of NH₃, NH₂ and Br by under 0.001 eV (0.1% of their binding). Vibrations are taken on a rigid slab, so by the reduced mass the stretch of a bond to one of its N, other than H's, can be a quarter or more too low.", "method": "Plane-wave PAW DFT. rev-vdW-DF2 made the structures and vibrations, from starts that learned potentials proposed, and r²SCAN+rVV10, optB88-vdW and RPBE are single points on those structures. optB88-vdW is close kin to rev-vdW-DF2, so their agreement shows little, and RPBE has no dispersion, so it binds large fragments too weakly. A star marks what is adsorbed. Each fragment is alone in its cell on a clean face, where a film that grows is crowded and rough. Energies are electronic, with no zero-point energy unless they say so. The slab is Ti48N48, with its lowest 48 atoms held, in a cell of 1.07 nm² by 22.5 Å, with a dipole correction. Its k-mesh is 2×2 shifted for structures and 3×3 for energies, which are extrapolated from a Gaussian smearing of 0.2 eV. Each energy had a search for lower electronic states. rev-vdW-DF2's also tested for a magnet, and the other methods have spin only where it found one. Free molecules and solids were relaxed in rev-vdW-DF2 too, in cells and meshes of their own, and each method has one cutoff for them and the slab. Atoms count as bonded within 1.22 times the sum of their covalent radii plus 0.1 Å, and hollows of different stacking aren't told apart. Wavenumbers are with the slab held still, so by the reduced mass the stretch of a bond to one of its atoms is too low, by up to about half where that atom is much the lighter.", "search": "The learned potential PET-MAD relaxed 40 starts, which were made by docking it at random sites. It then tried 16 changes to the lowest. Another learned potential relaxed 48 more starts. DFT relaxed 2 of the proposed structures.", "known_errors": ["Against 9 binding energies of H, O and small molecules on Ru, Rh and Ir, derived from measurements, the mean absolute error was 0.33 eV (29% of the mean size) in rev-vdW-DF2, 0.49 (43%) in r²SCAN+rVV10, 0.33 (29%) in optB88-vdW and 0.29 (25%) in RPBE. In rev-vdW-DF2, all of them were too strong. RPBE's error is mostly that of NH₃ and two alkanes, which it binds too weakly or not at all. In rev-vdW-DF2, 7 differences between them of over 0.2 eV (0.61 on average) were 25% off, and 100% had the right sign. So rev-vdW-DF2 missed our pass mark (0.2 eV and 25%, with differences under 50% off and 85% right in sign). Trends between faces are barely tested. No measured case had a halogen, a precursor or a large ligand, or was on Mo or a compound.", "In all 26 whole reactions that were checked against tabulated enthalpies (of metal halides, carbonyls and RuO₄), all four methods put the way from the gaseous precursor to the film too far uphill, by a mean 1.6 to 1.9 eV a molecule (47% to 57% of the mean size). Their spread doesn't show this error, and how it's shared among the steps is unknown.", "A random 75 early fragments were searched again, about three times as hard and from another seed. In rev-vdW-DF2 that found a state over 0.1 eV lower (3% of a mean formation energy) in 6 of them, by at most 0.8 eV. The larger ones among them had had about 50 to 65 starts on PET-MAD, where later ones have 112."], "formation_energy_eV": {"reaction": "Ti(solid) + H2O(g) → TiO* + H2(g)", "rev-vdW-DF2": -0.69, "r²SCAN+rVV10": -0.71, "optB88-vdW": -0.87, "RPBE": -0.19, "range": "0.68 eV, 111% of their mean size (0.18 eV without RPBE)", "signs": "agree"}, "in_rev-vdW-DF2": {"bonded": "Ti to 1 N and 4 Ti; O to 1 Ti", "bonds_to_the_slab_Å": {"Ti1–N(s)": [1.9], "Ti1–Ti(s)": [2.78, 2.97, 2.98, 3.12], "O2–Ti(s)": [2.0]}, "own_bonds_Å": {"Ti1–O2": 1.73}, "bader_charge_e": -0.03, "bader_charges_e": {"Ti1": 1.03, "O2": -1.06}, "work_function_eV": {"clean": 3.17, "with_it": 3.36}, "d_band_centre_of_the_bonded_atoms_when_clean_eV": 0.79, "largest_move_of_a_slab_atom_Å": 0.19, "wavenumbers_cm-1": "94 166 196 309 416 781", "poses_and_their_eV_above_it_on_the_structures_mesh": [["Ti to 1 N and 4 Ti; O to 1 Ti", 0.0], ["Ti to 2 N and 2 Ti; O to 1 Ti", 0.81]], "structure_Å": "Ti1 0.00 0.00 1.91; O2 0.33 -1.69 2.00; Ti(s) -2.20 -0.26 -0.09; Ti(s) -0.47 2.31 -0.13; Ti(s) 2.12 0.60 -0.08; Ti(s) 0.39 -2.00 0.02; N(s) -0.04 0.18 0.03"}, "run_times": ["a search for a fragment's poses with the learned potential PET-MAD (98 atoms): 105 s on 16 vCPUs (AMD EPYC).", "relaxations with a learned potential, and not DFT (98 atoms): 6 s on one shared H100.", "rev-vdW-DF2 relaxation of a slab, 3 runs (96 to 98 atoms): 72 to 293 s each on 16 vCPUs (AMD EPYC, Intel Xeon).", "rev-vdW-DF2 single point on a slab, with a search for lower electronic states, 3 runs (96 to 98 atoms): 50 to 665 s each on 16 vCPUs (AMD EPYC, Intel Xeon).", "r²SCAN+rVV10 single point on a slab, with a search for lower electronic states, 2 runs (96 to 98 atoms): 131 to 137 s each on 16 vCPUs (AMD EPYC).", "optB88-vdW single point on a slab, with a search for lower electronic states, 2 runs (96 to 98 atoms): 53 to 105 s each on 16 vCPUs (AMD EPYC, Intel Xeon).", "RPBE single point on a slab, with a search for lower electronic states, 2 runs (96 to 98 atoms): 47 to 165 s each on 16 vCPUs (Intel Xeon).", "rev-vdW-DF2 force constants of an adsorbate by finite differences in the DFT code (98 atoms): 150 s on 16 vCPUs (AMD EPYC)."]}